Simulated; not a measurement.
{"step": "acac* + H2O* → Hacac* + OH*", "abbreviations": {"Hacac": "acetylacetone (enol), C5H8O2", "acac": "acetylacetonate, C5H7O2"}, "face": "Ir(211)", "about": "Part of a network of reactions for the thermal atomic layer deposition of Ir on itself. The slab was cut from the crystal at rev-vdW-DF2's lattice (a = 3.859 Å), and is 8.5 Å thick, with its lowest 50% of atoms held. It has (111) terraces three atoms wide, between (100) steps. In rev-vdW-DF2's tests of this slab with Cl, CO and an adatom, a finer k-mesh than the energies' moved an energy of adsorption by up to 0.008 eV (0.4%), a wider cell (where the site was the same) by 0.009 eV (0.5%), and more held layers by 0.02 eV (1.2%), where the percentages are of those energies' mean size.", "method": "Plane-wave PAW DFT in our DFT code. rev-vdW-DF2 made the structures and vibrations, from starts that learned potentials proposed, and r²SCAN+rVV10, optB88-vdW and RPBE are single points on those structures. optB88-vdW is close kin to rev-vdW-DF2, so their agreement shows little, and RPBE has no dispersion, so it binds large fragments too weakly. A star marks what is adsorbed. Each fragment is alone in its cell on a clean face, where a film that grows is crowded and rough. Energies are electronic, with no zero-point energy unless they say so. The slab is Ir72, with its lowest 36 atoms held, in a cell of 1.09 nm² by 27.5 Å, with a dipole correction. Its k-mesh is 2×2 shifted for structures and 3×3 shifted for energies, which are extrapolated from a Gaussian smearing of 0.2 eV. Each energy had a search for lower electronic states. rev-vdW-DF2's also tested for a magnet, and the other methods have spin only where it found one. Wavenumbers are with the slab held still, so by the reduced mass the stretch of a bond to one of its atoms is too low, by up to about half where that atom is much the lighter. Reactants and products are each at their lowest found, and apart, from runs that aren't among those timed here. Atoms count as bonded within 1.22 times the sum of their covalent radii plus 0.1 Å, and hollows of different stacking aren't told apart.", "search": "The learned potential PET-MAD began 18 scans and 40 guesses with the bonds half made, and refined the lowest, which it also tried at 24 other places. Another learned potential climbed from 32 copies of the lowest tops. DFT tried 3 of the lowest paths, and a lower one may exist. Moves between sites and conformers are taken to be faster than the step. One calculator jumped between all these structures, which is the likely cause of any warning on its trajectory's energy.", "known_errors": ["Against 15 barriers of small molecules on Ru, Rh, Ir and NiAl, derived from measurements (three are those of functionals that match molecular beams, one of them RPBE), the mean absolute error was 0.41 eV (46% of the mean size) in rev-vdW-DF2, 0.50 (55%) in r²SCAN+rVV10, 0.35 (39%) in optB88-vdW and 0.16 (18%) in RPBE. On average rev-vdW-DF2 put the 7 from the gas 0.56 eV (77%) too low, the 5 splittings on the surface 0.29 eV (31%) too low and the 3 recombinations 0.28 eV (22%) too high. In rev-vdW-DF2, 29 differences between them of over 0.2 eV (0.87 on average) were 58% off, and 86% had the right sign. So rev-vdW-DF2 missed our pass mark (0.2 eV and 25%, with differences under 50% off and 85% right in sign). RPBE met it. Trends between faces are barely tested. No measured case had a halogen, a precursor or a large ligand, or was on Mo or a silicide.", "A random 162 steps were searched again on PET-MAD alone, about three times as hard and from another seed. In rev-vdW-DF2 its top was over 0.1 eV lower (about 14% of a typical barrier) in 24, and that much higher in 11. Only 10 of the lower ones were converged saddles that lead to the products, and those were at most 0.5 eV lower.", "As a test of the program alone, VASP made r²SCAN+rVV10 single points on the same structures for 1099 steps of smaller fragments without spin. Its barriers differed from our DFT code's by a mean 0.004 eV (0.6% of their mean size), and by at most 0.03."], "outcome": "The top is a saddle that was converged on DFT's forces, with a negative curvature along its mode. DFT relaxations from its two sides gave the structures before and after it. Those could stop at 0.05 eV/Å, so either may be a shelf and no true minimum.", "top_above_the_reactants_eV": {"rev-vdW-DF2": 0.28, "r²SCAN+rVV10": 0.31, "optB88-vdW": 0.22, "RPBE": 0.39, "range": "0.17 eV, 57% of their mean size (0.09 eV without RPBE)"}, "reaction_energy_eV": {"rev-vdW-DF2": -0.14, "r²SCAN+rVV10": -0.18, "optB88-vdW": -0.14, "RPBE": 0.02, "range": "0.20 eV, 167% of their mean size (0.04 eV without RPBE)", "signs": "too near zero to tell"}, "rates": {"about": "By transition-state theory, at kT/h over the highest in free energy of the top and the two sides, with no tunnelling, diffusion or count of equivalent paths. Where two fragments meet, a constant is per site, and is to be multiplied by both coverages. The adsorbate's atoms vibrate harmonically on a rigid slab, with imaginary modes and those under 50 cm⁻¹ raised to that, which understates the entropy of what is loosely bound.", "°C": [200, 300, 400], "forward": {"rev-vdW-DF2_zero_point_change_to_the_top_eV": -0.06, "rev-vdW-DF2_prefactor_over_the_top_at_300_°C_per_s": "8.3e+11", "log10_rate_constant_per_s": {"rev-vdW-DF2": [9.7, 10.0, 10.3], "r²SCAN+rVV10": [9.3, 9.8, 10.1], "optB88-vdW": [10.3, 10.6, 10.7], "RPBE": [8.5, 9.1, 9.5], "range": [1.8, 1.5, 1.2], "range_without_RPBE": [1.0, 0.8, 0.6]}}, "backward": {"rev-vdW-DF2_zero_point_change_to_the_top_eV": -0.1, "rev-vdW-DF2_prefactor_over_the_top_at_300_°C_per_s": "2.9e+13", "log10_rate_constant_per_s": {"rev-vdW-DF2": [10.0, 10.7, 11.1], "r²SCAN+rVV10": [9.3, 10.1, 10.6], "optB88-vdW": [10.7, 11.2, 11.6], "RPBE": [10.5, 11.1, 11.5], "range": [1.4, 1.1, 1.0], "range_without_RPBE": [1.4, 1.1, 1.0]}}}, "in_rev-vdW-DF2": {"apart": {"acac*": "C to 1 Ir (×2); O to 1 Ir (×2)", "H2O*": "O to 1 Ir", "Hacac*": "C to 1 Ir (×3); O to 1 Ir", "OH*": "O to 2 Ir"}, "along_the_path": {"before": {"eV_against_the_top_on_the_structures_mesh": -0.05, "parting_O15–H16_Å": 1.06, "forming_O6–H16_Å": 1.45, "bonded": "C to 1 Ir (×2); O to 1 Ir (×2)"}, "top": {"eV_against_the_top_on_the_structures_mesh": 0.0, "parting_O15–H16_Å": 1.27, "forming_O6–H16_Å": 1.16, "bonded": "C to 1 Ir; O to 1 Ir (×2)"}, "after": {"eV_against_the_top_on_the_structures_mesh": 0.0, "parting_O15–H16_Å": 1.41, "forming_O6–H16_Å": 1.08, "bonded": "C to 1 Ir; O to 1 Ir (×2)"}}, "at_the_top": {"bonds_to_the_slab_Å": {"C7–Ir(s)": [2.18], "O14–Ir(s)": [2.05], "O15–Ir(s)": [2.08]}, "own_bonds_Å": {"C1–C5": 1.49, "C5–O6": 1.28, "C5–C7": 1.45, "C7–C9": 1.46, "C9–C10": 1.5, "C9–O14": 1.32, "O6–H16": 1.16}, "bader_charge_e": -0.41, "bader_charges_e": {"C1": 0.01, "C5": 0.77, "O6": -1.13, "C7": -0.13, "C9": 0.65, "C10": 0.02, "O14": -1.03, "O15": -1.07}, "work_function_eV": {"clean": 5.53, "with_it": 4.66}, "d_band_centre_of_the_bonded_atoms_when_clean_eV": -1.9, "largest_move_of_a_slab_atom_Å": 0.08, "wavenumbers_cm-1": "343i 33 55 68 85 123 144 149 162 183 238 300 332 363 386 430 466 492 512 576 600 768 829 851 888 911 981 985 998 1011 1160 1233 1304 1306 1344 1347 1386 1396 1409 1414 1417 1537 1627 2918 2930 2998 3009 3034 3039 3072 3638", "structure_Å": "C1 0.00 0.00 2.75; H2 -0.24 0.13 3.83; H3 -0.57 0.75 2.19; H4 -0.29 -1.02 2.47; C5 1.48 0.15 2.60; O6 2.17 -0.88 2.92; C7 2.16 1.37 2.23; H8 3.21 1.40 2.54; C9 1.57 2.69 2.09; C10 2.46 3.89 2.32; H11 3.49 3.71 1.99; H12 2.06 4.77 1.82; H13 2.46 4.08 3.41; O14 0.27 2.90 2.09; O15 4.44 -0.53 2.14; H16 3.29 -0.75 2.62; H17 5.08 -1.22 2.42; Ir(s) 2.21 1.22 0.06; Ir(s) 0.09 2.99 0.05; Ir(s) 4.36 -0.52 0.06"}}, "run_times": ["a search for a fragment's poses with the learned potential PET-MAD (86 atoms): 823 s on 16 vCPUs (AMD EPYC).", "a search for a step's saddles with the learned potential PET-MAD (89 atoms): 1,095 s on 16 vCPUs (AMD EPYC).", "rev-vdW-DF2 search for a saddle and its ends in our DFT code, with the learned potential PET-MAD choosing the steps, 2 runs (89 atoms): 438 to 757 s each on 16 vCPUs (AMD EPYC, Intel Xeon).", "rev-vdW-DF2 relaxation of a slab in our DFT code (72 atoms): 37 s on 16 vCPUs (AMD EPYC).", "rev-vdW-DF2 single point on a slab in our DFT code, with a search for lower electronic states, 3 runs (72 to 89 atoms): 43 to 1,119 s each on 16 vCPUs (AMD EPYC).", "r²SCAN+rVV10 single point on a slab in our DFT code, with a search for lower electronic states, 2 runs (72 to 89 atoms): 211 to 302 s each on 16 vCPUs (AMD EPYC).", "optB88-vdW single point on a slab in our DFT code, with a search for lower electronic states, 2 runs (72 to 89 atoms): 76 to 368 s each on 16 vCPUs (AMD EPYC, Intel Xeon).", "RPBE single point on a slab in our DFT code, with a search for lower electronic states, 2 runs (72 to 89 atoms): 53 to 87 s each on 16 vCPUs (AMD EPYC, Intel Xeon).", "searches for saddles and their ends with a learned potential, and not DFT (89 atoms): 23 s on one shared H100.", "rev-vdW-DF2 force constants of an adsorbate by finite differences in our DFT code, 3 runs (89 atoms): 624 to 1,029 s each on 16 vCPUs (AMD EPYC)."]}